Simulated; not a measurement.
{"formula": "SrMoO4", "space_group": "I4_1/a", "property": "the optical frequencies, with the atoms that move in each", "method": {"name": "lattice dynamics at Γ, starting from the crystal as relaxed in HSEsol", "program": "our DFT code", "run_in": "HSEsol", "as_run": ["Our DFT code calculated the vibrations at Γ by perturbation theory in HSEsol, for the relaxed crystal. The force constants come from a coarser k-mesh than usual, and are corrected by the change that r²SCAN shows between the two."], "in_general": "The harmonic frequencies at the zone centre of the primitive cell are calculated in the ground state's own method and magnetic order, for a metal or an insulator. They leave out the longitudinal shift, anharmonicity and the rest of the zone, so they can't show that a crystal is stable. Against 15 or more crystals' measurements, r²SCAN's and HSE06's highest frequency was typically 2 or 3% off, more if soft. Our DFT code gives the force constants, or VASP the forces on displaced atoms, from which our own scripts take them. The scripts impose the crystal's symmetry and the acoustic sum rule, and find the modes."}, "notes": ["Our DFT code calculated the vibrations at Γ by perturbation theory in HSEsol, for the relaxed crystal. The force constants come from a coarser k-mesh than usual, and are corrected by the change that r²SCAN shows between the two."], "structure": {"origin_choice": 2, "cell": {"a": 5.362, "c": 11.837}, "sites": [["Sr", "4a", 0, 0.25, 0.125], ["Mo", "4b", 0, 0.25, 0.625], ["O", "16f", 0.1386, 0.0146, 0.7067]], "relaxed_in": "HSEsol", "starting_structure": "a measured one from the Crystallography Open Database"}, "values": {"lowest_optical_vibration_at_Γ_in_cm⁻¹": 95, "highest_vibration_at_Γ_without_the_longitudinal_shift_in_cm⁻¹": 943}, "notes_on_the_results": {"notes": ["Optical vibrations at Γ in cm⁻¹, each with the element that has the largest share of its kinetic energy: 95 (64% Mo), 118 (×2, 60% Sr), 134 (×2, 76% O), 142 (×2, 38% Mo), 155 (63% Sr), 165 (86% Sr), 165 (×2, 42% Sr), 193 (100% O), 241 (100% O), 242 (×2, 89% O), 269 (86% O), 324 (×2, 85% O), 333 (100% O), 336 (99% O), 381 (94% O), 392 (×2, 92% O), 410 (100% O), 411 (97% O), 818 (82% O), 826 (×2, 78% O), 837 (×2, 78% O), 877 (78% O), 942 (100% O), 943 (100% O). In a polar crystal these are the transverse frequencies.", "Each element's frequency in cm⁻¹, if one of its atoms moved in every primitive cell, all in step, with the other atoms held, as a root mean square over sites and directions: Sr 137, Mo 415 and O 523. The root mean square of all the frequencies at Γ, with the three acoustic ones as zero, is 463 cm⁻¹."]}, "run_times": {"this_calculation": ["Our DFT code, HSEsol DFPT Γ-point phonons with their ground state (12 atoms, 32 k-points): 4.9 min on 16 vCPUs (AMD EPYC).", "Our DFT code, r²SCAN DFPT Γ-point phonons with their ground state, 2 runs (12 atoms): 23 s (32 k-points) and 53 s (75 k-points) on 16 vCPUs (AMD EPYC).", "Together these used 99 vCPU-minutes."]}}